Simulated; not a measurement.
{"formula": "Ti(AsO4)F", "space_group": "C2/c", "property": "Seebeck coefficient against doping and temperature", "of": {"carriers": "electrons"}, "method": {"name": "Boltzmann equation at a constant relaxation time, on HSE06's bands with spin–orbit coupling, as our own script fitted them to its levels and r²SCAN's", "program": "The DFT code and BoltzTraP2 26.3.1", "known_error": "In our only tests with gaps over 1 eV in r²SCAN, on three oxides and TiCoSb, whose gaps reach 2.2 eV, it fell short of all 14 measured coefficients, typically by a third."}, "notes": ["BoltzTraP2 interpolated the bands from 208 k-points that symmetry leaves distinct, and misses further points near the edges by about 1 meV.", "Each mass is that of one parabolic band with as many electrons and the same conductivity or Seebeck coefficient.", "The values without an axis are for grains of all orientations side by side. In so low a symmetry the axes are the conductivity's principal ones, which are found anew at each doping and temperature.", "While one sign of carrier conducts, the coefficient depends on how the relaxation time changes with energy, and not on its length. The second set of values has scattering in proportion to the density of states, which in doped crystals missed measurements by more, nearly always falling short, and sometimes had the wrong sign.", "Doping only moves the Fermi level in the static crystal's bands, which is crude at 10²¹ per cm³. Phonon drag and polarons are left out, and whether the crystal can be so doped or so heated isn't calculated.", "The remaining notes are on the crystal's structure and ground state.", "In a wide-gap oxide of Ti, V, Nb, Ta, Mo or W, the gap in r²SCAN is typically 0 to 15% below the measured edge of absorption, by our tests."], "caution": "Some of these results are doubtful; see the notes after them.", "structure": {"cell": {"a": 7.58, "b": 7.289, "c": 7.474, "beta": 119.65}, "sites": [["Ti", "4c", 0.25, 0.25, 0], ["As", "4e", 0, 0.1342, 0.25], ["O", "8f", 0.1156, 0.2702, 0.1589], ["O", "8f", 0.1716, -0.0007, 0.9412], ["F", "4e", 0, 0.6797, 0.25]], "relaxed_in": "r²SCAN", "starting_structure": "a guess, made by putting other elements into another crystal's structure, and relaxing or resizing it with learned potentials"}, "values": {"net_doping_per_cm3": [1e+18, 1e+19, 1e+20, 1e+21], "seebeck_coefficient_microvolt_per_K": {"300 K": [-670, -473, -283, -122], "600 K": [-772, -574, -376, -186], "900 K": [-823, -624, -426, -231]}, "seebeck_coefficient_with_scattering_by_density_of_states_microvolt_per_K": {"300 K": [-552, -355, -171, -49], "600 K": [-683, -485, -290, -112], "900 K": [-753, -555, -357, -166]}, "seebeck_coefficient_by_axis_microvolt_per_K": {"best conducting": {"300 K": [-661, -464, -275, -116], "600 K": [-765, -566, -369, -181], "900 K": [-816, -617, -419, -224]}, "second": {"300 K": [-654, -457, -268, -143], "600 K": [-793, -595, -397, -202], "900 K": [-840, -641, -443, -247]}, "third": {"300 K": [-707, -510, -318, -110], "600 K": [-760, -562, -365, -177], "900 K": [-813, -615, -417, -222]}}, "conductivity_over_relaxation_time_1e18_per_ohm_m_s": {"300 K": [0.011, 0.11, 1.1, 8.7], "600 K": [0.0067, 0.067, 0.66, 5.7], "900 K": [0.0043, 0.042, 0.42, 3.8]}, "conductivity_over_relaxation_time_by_axis_1e18_per_ohm_m_s": {"best conducting": {"300 K": [0.016, 0.16, 1.5, 11], "600 K": [0.0088, 0.088, 0.86, 7.4], "900 K": [0.0054, 0.054, 0.54, 4.8]}, "second": {"300 K": [0.0099, 0.098, 0.93, 7.8], "600 K": [0.006, 0.06, 0.59, 5.5], "900 K": [0.0041, 0.041, 0.41, 3.8]}, "third": {"300 K": [0.0078, 0.078, 0.79, 6.8], "600 K": [0.0053, 0.053, 0.52, 4.4], "900 K": [0.0032, 0.032, 0.32, 2.8]}}, "fermi_level_above_the_conduction_band_bottom_eV": {"300 K": [-0.13, -0.07, 0.0, 0.08], "600 K": [-0.34, -0.22, -0.1, 0.03], "900 K": [-0.58, -0.4, -0.23, -0.04]}, "conductivity_mass_in_electron_masses": {"300 K": [2.5, 2.5, 2.6, 3.2], "600 K": [4.2, 4.2, 4.3, 4.9], "900 K": [6.6, 6.6, 6.7, 7.4]}, "seebeck_mass_in_electron_masses": {"300 K": [3.9, 3.9, 4.1, 4.6], "600 K": [4.3, 4.3, 4.3, 4.3], "900 K": [4.3, 4.3, 4.3, 4.2]}, "highest_power_factor_over_relaxation_time_1e10_W_per_m_K2_s": {"300 K": 14, "600 K": 20, "900 K": 20}, "doping_at_that_power_factor_per_cm3": {"300 K": 7e+20, "600 K": 1e+21, "900 K": 1e+21}, "seebeck_coefficient_at_that_power_factor_microvolt_per_K": {"300 K": -150, "600 K": -186, "900 K": -231}, "gap_of_these_bands_eV": 4.56}, "ground_state": {"method": "r²SCAN", "program": "dft", "energy_above_hull_meV_per_atom": 0, "magnetic_order": "none"}, "notes_on_the_results": {"notes": ["The bands are r²SCAN's, corrected by a fit to HSE06's own levels at 43 k-points. Near the edges the fit misses a point that is left out of it by about 4 meV, on average.", "The bands have a gap of 4.56 eV, against a gap of 3.26 eV in r²SCAN with spin–orbit coupling.", "Within 0.3 eV of their bottom, the conduction bands have minima at the zone-boundary point k = (0, 1, 0) (one valley), at the zone-boundary point k = (0.5, 0.5, −0.5) (2 valleys, 0.03 eV higher), at the zone-boundary point k = (0.5, 0.5, −0.5) (2 valleys, 0.18 eV higher) and at a point near k = (0.28, 0.11, −0.2) (2 valleys, 0.28 eV higher). Here k is in the reciprocal axes of the conventional cell. Valleys with a barrier of under 15 meV between them count as one.", "The highest power factor is sought among the dopings of 10¹⁷ to 10²¹ per cm³ that give the coefficient the carriers' own sign, and leave the Fermi level within 0.5 eV of the gap. At 600 and 900 K it is still rising at one of those limits."]}, "run_times": {"this_property": ["r²SCAN+SOC single point with band energies, 5 runs (14 atoms, 63 k-points): from 6 s (bands at 13 k-points) to 40 s (bands at 73 k-points) on 16 vCPUs, summing to 1.7 min.", "Gaussian-process model of a hybrid's correction to the bands, 3 runs: 2 to 3 s each on 4 vCPUs (Intel Xeon), summing to 7 s.", "HSE06+SOC single point with band energies, 2 runs (14 atoms, 32 k-points, light settings): 75 s (bands at 12 k-points) and 97 s (bands at 18 k-points) on 16 vCPUs (AMD EPYC).", "BoltzTraP2, band interpolation and Boltzmann transport (14 atoms, 15 bands, 208 irreducible k-points): 5 s on 4 vCPUs (AMD EPYC).", "BoltzTraP2, band interpolation and search for valleys (14 atoms, 15 bands, 208 irreducible k-points): 2 s on 4 vCPUs (Intel Xeon).", "Together these used 73 vCPU-minutes."]}}